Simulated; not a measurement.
{"formula": "Ba2GaTaO6", "space_group": "R-3m", "property": "Bader charges", "method": {"name": "r²SCAN, with Bader's analysis of the density", "program": "our DFT code", "known_error": "In our tests on over 100 crystals, our DFT code's and VASP's mean charges of an element differed by 0.01 e in the median, and by about 0.3 e at most, in perchlorates, where our DFT code's match a calculation with all the electrons."}, "notes": ["Sites are numbered by element in the order of the structure's list, and are given only where an element's atoms differ by 0.05 e or more.", "A Bader charge is not an oxidation state: in a salt it's usually smaller, and in an alloy it also counts how the atoms share the space.", "Our own script averages the atoms' charges, and gives any maximum of the density on a bond between two like atoms of a non-metal or metalloid to those atoms.", "The values leave out spin–orbit coupling.", "The remaining notes are on the crystal's structure and ground state.", "In a wide-gap oxide of Ti, V, Nb, Ta, Mo or W, the gap in r²SCAN is typically 0 to 15% below the measured edge of absorption, by our tests."], "structure": {"cell": {"a": 5.798, "c": 28.479}, "sites": [["Ba", "6c", 0, 0, 0.1285], ["Ba", "6c", 0, 0, 0.2822], ["Ga", "6c", 0, 0, 0.4051], ["Ta", "3a", 0, 0, 0], ["Ta", "3b", 0, 0, 0.5], ["O", "18h", 0.1543, 0.8457, 0.4566], ["O", "18h", 0.1636, 0.8364, 0.0398]], "relaxed_in": "r²SCAN", "starting_structure": "a calculated one from the Alexandria database"}, "values": {"mean_charges_e": {"Ba": 1.61, "Ga": 1.96, "Ta": 2.96, "O": -1.36}, "charges_of_unlike_sites_e": {"Ta1": 3.0, "Ta2": 2.91}, "mean_basin_volumes_Å3": {"Ba": 21.9, "Ga": 7.2, "Ta": 8.8, "O": 13.1}}, "ground_state": {"method": "r²SCAN", "program": "our DFT code", "energy_above_hull_meV_per_atom": 42, "magnetic_order": "none"}, "notes_on_the_results": {"notes": ["The remaining notes are on the crystal's structure and ground state.", "The crystal lies 42 meV per atom above another structure of this formula, one from Alexandria in space group Fm-3m."]}, "run_times": {"this_property": ["Our DFT code, r²SCAN single point with Bader charges (20 atoms, 196 k-points): 37 s on 4 vCPUs (AMD EPYC)."]}}